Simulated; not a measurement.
{"formula": "Y2GeSi", "space_group": "P2_1/m", "property": "optical response and colour of a metal", "method": {"name": "r²SCAN", "program": "dft", "known_error": "In our tests on 21 metals, its reflectance near 633 nm missed the measured one by 4 percentage points in the median, but by 19 to 28 in copper, TiN and AuAl₂, and in an earlier test by 38 in VN."}, "notes": ["The spectrum is that of independent particles, without local fields or spin–orbit coupling. The free electrons' damping isn't calculated, but taken as 0.1 eV. The transitions between bands are smeared by 0.1 eV, and their lifetimes, which would smooth peaks and dips, are left out.", "A reflectance is a flat surface's at normal incidence, and the colour is that of its mirror reflection in daylight. They and ε are means over polarisations. The film is free-standing and has that mean ε, and the sunlight is AM1.5G. The sphere is far smaller than the wavelength, and a value for a range is a mean over photon energy. The dip is the lowest clear local minimum from 390 to 750 nm, and its place is only rough.", "The lowest plasmon is taken as the first energy at which ε₁ rises through zero with an ε₂ under 2, or under 5 if that zero is sharp. The strongest peak of energy loss can lie far higher. Over 8 eV ε₁ often grazes zero, so the plasmon can be many eV wide, and another zero could have counted. Its energy hasn't been tested against measurement."], "structure": {"cell": {"a": 5.733, "b": 3.896, "c": 8.348, "beta": 107.61}, "sites": [["Y", "2e", 0.2065, 0.25, 0.4287], ["Y", "2e", 0.7124, 0.25, 0.9317], ["Ge", "2e", 0.6297, 0.25, 0.2903], ["Si", "2e", 0.1305, 0.25, 0.7899]], "relaxed_in": "r²SCAN", "starting_structure": "a calculated one from the Alexandria database"}, "values": {"unscreened_plasma_energy_of_free_electrons_eV": 3.76, "least_unscreened_plasma_energy_over_polarisations_eV": 1.92, "polarisation_of_plasmon_and_onset": "in the direction in which the crystal conducts best", "lowest_plasmon_eV": 15.05, "interband_onset_eV": null, "reflectance_percent": {"450 nm": 45, "550 nm": 40, "633 nm": 41, "650 nm": 41}, "permittivity_at_633_nm": {"ε1": 6.5, "ε2": 13}, "dip_in_reflectance": {"wavelength_nm": 570, "reflectance_percent": 40}, "interband_ε2": {"0.5 eV": 9.3, "0.75 eV": 21, "1 eV": 20, "1.25 eV": 15, "1.5 eV": 13, "2 eV": 12, "3 eV": 16, "5 eV": 8.9}, "colour_CIELAB": {"L*": 70, "a*": 2, "b*": -5, "C*": 5}, "sunlight_absorbed_by_an_opaque_piece_percent": 52, "daylight_through_a_10_nm_film_percent": 33, "width_of_hyperbolic_range_eV": 0.45, "absorption_of_a_small_sphere_in_water_um2_per_um3": {"400 to 700 nm": 12, "700 to 1350 nm": 7.5}, "mean_interband_ε2_from_800_to_2500_nm": 17}, "ground_state": {"method": "r²SCAN", "program": "dft", "energy_above_hull_meV_per_atom": 7, "magnetic_order": "none"}, "notes_on_the_results": {"notes": ["The free electrons' plasma energy is 3.76 eV (5.6 along b, 2.8 at 21° from a and 1.9 at 38° from c). The plasmon is given for light polarised in the direction in which the crystal conducts best. That polarisation's ε₁ first rises through zero at 1.48 eV, but with an ε₂ of 11 that is too damped to count as a plasmon. The lowest zero that is sharp, or has little loss, is the plasmon at 15.05 eV.", "Up to 8 eV, the mean ε₂ of the transitions between bands has local peaks of 25 at 0.9 eV and 16 at 2.9 eV. For light polarised in the direction in which the crystal conducts best, the ε₂ of the transitions between bands is already over 1 at 0.3 eV, the lowest energy that is looked at, so no onset is given. A clear window, in which it stays under 1 just above the plasmon, is looked for only where the plasmon lies under 5 eV.", "At 633 nm, depending on the polarisation, the reflectance runs from 38 to 45%, a contrast of 7 points.", "The absorption of a small sphere of it in water has no strong, clear peak between 0.5 and 5 eV, but rises to 54 μm² per μm³ by 5 eV. The sphere's plasmon needs ε₁ near −3.5 and a small ε₂.", "From 0.48 eV to 0.93 eV the crystal is hyperbolic: ε₁ is negative for one polarisation and positive for another, and in both larger in size than ε₂. The loss matters least at 0.70 eV, where ε is −41 + 13i along b and 19 + 10i at 39° from c. Its lower end is set by the positive ε₁, and just beyond it ε is 9.8 + 9.9i at 38° from c. Its upper end is set by the negative ε₁, and just beyond it ε is −13 + 13i along b."]}, "run_times": {"this_property": ["r²SCAN single point with independent-particle optics (8 atoms, 336 k-points, 168-point k-mesh for the optics, 113 bands, k·p interpolation between the k-points): 80 s on 4 vCPUs (AMD EPYC)."]}}